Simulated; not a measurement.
{"formula": "USb2O6", "space_group": "C2/m", "property": "Seebeck coefficient against doping and temperature", "of": {"carriers": "holes"}, "method": {"name": "Boltzmann equation at a constant relaxation time, on HSE06's bands with spin–orbit coupling, as our own script fitted them to its levels and r²SCAN's", "program": "The DFT code and BoltzTraP2 26.3.1", "known_error": "In our only tests with gaps over 1 eV in r²SCAN, on three oxides and TiCoSb, whose gaps reach 2.2 eV, it fell short of all 14 measured coefficients, typically by a third."}, "notes": ["BoltzTraP2 interpolated the bands from 201 k-points that symmetry leaves distinct, and misses further points near the edges by about 1 meV.", "Each mass is that of one parabolic band with as many holes and the same conductivity or Seebeck coefficient.", "The values without an axis are for grains of all orientations side by side. In so low a symmetry the axes are the conductivity's principal ones, which are found anew at each doping and temperature.", "While one sign of carrier conducts, the coefficient depends on how the relaxation time changes with energy, and not on its length. The second set of values has scattering in proportion to the density of states, which in doped crystals missed measurements by more, nearly always falling short, and sometimes had the wrong sign.", "The highest power factor is sought among the dopings of 10¹⁷ to 10²¹ per cm³ that give the coefficient the carriers' own sign, and leave the Fermi level within 0.5 eV of the gap.", "Doping only moves the Fermi level in the static crystal's bands, which is crude at 10²¹ per cm³. Phonon drag and polarons are left out, and whether the crystal can be so doped or so heated isn't calculated.", "The remaining notes are on the crystal's structure and ground state.", "Where empty 5f levels set the gap, that in r²SCAN+rVV10 can be far narrower than a hybrid functional's, and we haven't tested it against measurement.", "With spin–orbit coupling a gap in r²SCAN+rVV10 is usually too narrow, so it needn't be nearer the real one than the gap without."], "values": {"net_doping_per_cm3": [1e+18, 1e+19, 1e+20, 1e+21], "seebeck_coefficient_microvolt_per_K": {"300 K": [483, 288, 117, 30], "600 K": [576, 379, 192, 60], "900 K": [632, 434, 242, 90]}, "seebeck_coefficient_with_scattering_by_density_of_states_microvolt_per_K": {"300 K": [428, 236, 78, 0], "600 K": [519, 322, 139, 15], "900 K": [571, 373, 183, 36]}, "seebeck_coefficient_by_axis_microvolt_per_K": {"best conducting": {"300 K": [482, 287, 116, 27], "600 K": [573, 376, 188, 55], "900 K": [626, 428, 236, 82]}, "second": {"300 K": [484, 289, 119, 35], "600 K": [580, 383, 196, 71], "900 K": [640, 442, 251, 102]}, "third": {"300 K": [483, 288, 118, 28], "600 K": [578, 381, 194, 58], "900 K": [636, 438, 246, 88]}}, "conductivity_over_relaxation_time_1e18_per_ohm_m_s": {"300 K": [0.033, 0.33, 3.1, 23], "600 K": [0.031, 0.3, 2.9, 22], "900 K": [0.028, 0.28, 2.7, 21]}, "conductivity_over_relaxation_time_by_axis_1e18_per_ohm_m_s": {"best conducting": {"300 K": [0.055, 0.55, 5.2, 36], "600 K": [0.05, 0.5, 4.8, 34], "900 K": [0.045, 0.44, 4.3, 32]}, "second": {"300 K": [0.029, 0.29, 2.8, 22], "600 K": [0.027, 0.27, 2.7, 22], "900 K": [0.026, 0.26, 2.5, 21]}, "third": {"300 K": [0.015, 0.15, 1.4, 11], "600 K": [0.014, 0.14, 1.4, 10], "900 K": [0.013, 0.13, 1.3, 10]}}, "fermi_level_below_the_valence_band_top_eV": {"300 K": [-0.08, -0.02, 0.07, 0.32], "600 K": [-0.22, -0.1, 0.04, 0.31], "900 K": [-0.38, -0.2, -0.01, 0.29]}, "conductivity_mass_in_electron_masses": {"300 K": [0.85, 0.85, 0.9, 1.2], "600 K": [0.92, 0.93, 0.96, 1.3], "900 K": [1.0, 1.0, 1.0, 1.3]}, "seebeck_mass_in_electron_masses": {"300 K": [0.92, 0.92, 0.94, 0.99], "600 K": [0.95, 0.95, 0.96, 1.0], "900 K": [0.98, 0.98, 0.99, 1.1]}, "highest_power_factor_over_relaxation_time_1e10_W_per_m_K2_s": {"300 K": 4.4, "600 K": 12, "900 K": 20}, "doping_at_that_power_factor_per_cm3": {"300 K": 7e+19, "600 K": 2e+20, "900 K": 4e+20}, "seebeck_coefficient_at_that_power_factor_microvolt_per_K": {"300 K": 136, "600 K": 140, "900 K": 149}, "gap_of_these_bands_eV": 2.43}, "structure": {"cell": {"a": 13.542, "b": 3.975, "c": 5.054, "beta": 103.96}, "sites": [["U", "2a", 0, 0, 0], ["Sb", "4i", 0.3085, 0, 0.2646], ["O", "4i", 0.0837, 0, 0.3402], ["O", "4i", 0.1962, 0, 0.9039], ["O", "4i", 0.4321, 0, 0.1277]], "relaxed_in": "r²SCAN+rVV10", "starting_structure": "a measured one from the Crystallography Open Database"}, "ground_state": {"method": "r²SCAN+rVV10", "program": "dft", "energy_above_hull_meV_per_atom": 7, "magnetic_order": "none"}, "notes_on_the_results": {"notes": ["The bands are r²SCAN's, corrected by a fit to HSE06's own levels at 56 k-points. Near the edges the fit misses a point that is left out of it by about 2 meV, on average.", "The bands have a gap of 2.43 eV, against a gap of 1.24 eV in r²SCAN with spin–orbit coupling. HSE06 places f bands only roughly, so these results would be unreliable if the narrow f bands of U lay near a band edge, which this calculation doesn't tell.", "Within 0.3 eV of their top, the valence bands have maxima at Γ (one valley)."]}, "run_times": {"this_property": ["r²SCAN single point, 2 runs (9 atoms): 5 s (72 k-points) and 30 s (336 k-points) on 4 vCPUs.", "r²SCAN single point with band energies, 2 runs (9 atoms, 72 k-points): 9 s (bands at 20 k-points) and 16 s (bands at 137 k-points) on 4 vCPUs (AMD EPYC).", "r²SCAN+SOC single point with band energies, 5 runs (9 atoms, 72 k-points): from 11 s (bands at 13 k-points) to 16 s (bands at 95 k-points) on 16 vCPUs (AMD EPYC), summing to 64 s.", "Gaussian-process model of a hybrid's correction to the bands, 3 runs: 1 to 2 s each on 4 vCPUs (AMD EPYC), summing to 4 s.", "HSE06+SOC single point with band energies, 2 runs (9 atoms, 36 k-points, light settings): 6.8 min (bands at 19 k-points) and 9.1 min (bands at 24 k-points) on 16 vCPUs (AMD EPYC).", "BoltzTraP2, band interpolation and Boltzmann transport (9 atoms, 6 bands, 201 irreducible k-points): 7 s on 4 vCPUs (AMD EPYC).", "BoltzTraP2, band interpolation and search for valleys (9 atoms, 6 bands, 201 irreducible k-points): 4 s on 4 vCPUs (AMD EPYC).", "Together these used 4.6 vCPU-hours."]}}